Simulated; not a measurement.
{"material": "amorphous Ni₇₀B₃₀", "nominal_atomic_percent": {"B": 30.0, "Ni": 70.0}, "how_its_cells_were_made": "The learned potential PET-MAD-S 1.6 cooled 6 melts of about 100 atoms (starting temperature 2300 to 2500 K) at 62 to 69 K/ps, with its pressure corrected to DFT's, to 45% of their starting temperature, and then to 300 K in a few ps. VASP, in r²SCAN at one k-point, without spin, then relaxed each glass's atoms and volume at 0 K. So fast a quench leaves more disorder than a real glass has, and the composition may really crystallise or unmix.", "cell": "Number 2 of 6. One cell's values scatter about the glass's.", "atoms_in_the_cell": {"B": 30, "Ni": 70}, "structure": {"method": "A learned potential's quench, relaxed in r²SCAN by VASP.", "cubic_cell_side_angstrom": 9.707, "positions_angstrom": {"B": [[0.99, 9.26, 1.29], [0.46, 0.85, 7.13], [4.8, 1.86, 3.8], [0.65, 4.76, 4.7], [8.9, 7.24, 9.7], [9.28, 4.33, 8.56], [0.02, 6.01, 5.94], [2.29, 7.23, 3.29], [8.26, 6.83, 3.49], [4.68, 8.02, 5.09], [3.63, 5.48, 8.78], [2.49, 7.65, 7.16], [7.17, 8.94, 1.97], [6.83, 2.29, 7.2], [8.49, 1.37, 0.15], [7.89, 3.76, 2.98], [1.58, 1.77, 3.59], [0.89, 4.41, 1.63], [5.98, 6.6, 5.4], [4.57, 0.44, 1.17], [3.63, 4.46, 5.14], [3.56, 3.17, 1.31], [5.35, 7.71, 8.12], [0.13, 0.7, 4.2], [6.26, 4.68, 8.77], [5.33, 6.59, 2.28], [7.47, 2.86, 5.59], [3.38, 1.05, 6.58], [5.5, 3.64, 7.51], [7.18, 9.45, 4.66]], "Ni": [[1.87, 5.92, 8.0], [6.85, 2.71, 9.21], [1.94, 3.26, 5.07], [0.46, 4.29, 6.8], [4.83, 1.78, 7.76], [1.94, 5.21, 3.13], [7.84, 5.46, 9.5], [0.84, 1.02, 9.59], [1.04, 7.92, 9.24], [3.31, 1.66, 0.01], [6.25, 3.17, 3.92], [7.64, 2.1, 1.9], [6.63, 0.52, 0.59], [8.97, 5.32, 2.43], [0.81, 7.37, 1.85], [1.57, 9.21, 3.26], [6.56, 6.29, 7.4], [8.05, 7.05, 5.44], [7.64, 4.12, 7.26], [2.15, 5.73, 5.62], [6.36, 8.48, 6.26], [1.73, 2.65, 1.64], [9.01, 6.44, 7.76], [0.44, 6.85, 4.19], [4.24, 6.54, 6.68], [8.64, 8.8, 3.37], [2.66, 4.81, 0.72], [3.34, 1.05, 2.64], [2.11, 9.56, 7.87], [3.49, 7.48, 8.88], [6.96, 0.5, 7.9], [2.86, 9.07, 0.85], [2.66, 8.02, 5.13], [5.62, 4.66, 5.73], [0.04, 1.08, 2.23], [6.32, 7.87, 3.76], [8.82, 9.55, 5.78], [4.59, 3.82, 9.36], [5.38, 6.17, 0.05], [0.16, 3.28, 3.35], [3.37, 6.78, 1.6], [8.78, 9.07, 0.83], [4.28, 2.61, 5.6], [3.47, 4.2, 7.21], [6.65, 5.54, 3.53], [5.99, 0.45, 3.07], [4.13, 8.94, 6.88], [7.5, 7.02, 1.63], [9.1, 9.25, 8.15], [1.37, 3.54, 8.98], [0.43, 5.65, 0.18], [8.99, 2.23, 8.11], [8.38, 4.52, 4.91], [4.27, 6.14, 4.13], [9.13, 3.4, 0.69], [4.84, 9.48, 9.01], [7.1, 8.0, 9.04], [3.96, 8.42, 3.15], [8.03, 1.49, 4.07], [5.23, 2.31, 1.68], [1.7, 0.64, 5.42], [3.55, 3.31, 3.38], [4.67, 4.79, 2.05], [1.96, 2.17, 7.3], [5.41, 8.29, 1.28], [6.78, 4.29, 1.42], [9.51, 2.24, 5.73], [0.67, 7.88, 6.51], [6.24, 1.23, 5.61], [4.08, 0.32, 4.82]]}}, "density": {"method": "The volume that VASP's r²SCAN gave after the learned potential's quench.", "known_error": "Against 31 measured amorphous metals it was 3% high on average, and its root-mean-square error in a change was 9%.", "g_per_cm3": 8.05}, "resistivity": {"method": "Calculated by the Kubo–Greenwood formula, in r²SCAN without spin, by our plane-wave PAW DFT code, at 500 eV on a shifted 3×3×3 mesh. The formula's delta function is broadened to a half-width of 0.1 eV at 1/e of its height. The conductivity is averaged over the axes. The structure is VASP's relaxed one, with no thermal motion, so the temperature enters only by the Fermi function. Spin–orbit coupling, localisation beyond the cell, and a real sample's impurities, voids and surfaces are left out.", "known_error": "It narrowly missed our bar on 93 measured amorphous metals with under 40% of Mn, Fe and Co. It was about 10% low on average, and the root-mean-square error of the logarithm was 26% (32% among films), against 53% for one constant. By a split made afterwards, the 71 that are based on transition metals give 21% against 28%, with 83% of clearly different pairs in the right order, where our bar is 85%. All ten that measure over 300 µΩ cm came out at 0.4 to 0.7 of that. Only one of the 93 held nitrogen, and none was a boride or phosphide of an early transition metal.", "at_300_k_microohm_cm": 109.0, "at_other_broadenings_microohm_cm": {"0.05 eV": 108.0, "0.2 eV": 113.0, "0.4 eV": 127.0}, "notes_on_the_results": {"cautions": ["Among the checked alloys that were calculated at 100 to 200 µΩ cm, one constant did as well as this method (22%), so a small difference from another such alloy may not be real."]}}, "density_of_states": {"method": "Our sums over the same levels, in r²SCAN without spin, by our plane-wave PAW DFT code, each broadened by exp(−x²/s²) with s = 0.15 eV, and counting both spins.", "known_error": "It wasn't checked against measurements. A measured Sommerfeld coefficient is larger than the bare one, by the electrons' coupling to vibrations and spins.", "at_the_fermi_level_per_ev_and_atom": 0.56}, "run_times": ["r²SCAN ground state and Kubo–Greenwood sums in our DFT code (100 atoms): 105 s on 16 vCPUs (AMD EPYC)."]}